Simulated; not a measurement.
{"material": "amorphous SiO₂/largely crystalline HfO₂ with an oxide layer of 75% Ac and 25% Eu", "family": "dipole layers between amorphous silica and largely crystalline hafnia", "design": {"dopant": "Eu", "codopant": "Ac", "share": 75}, "added_cations_1e14_per_cm2": {"Ac": 5.44, "Eu": 1.81}, "method": "Learned potentials made this structure. NEP89 quenched the two films, and PET-MAD relaxed them, and then, with every mass set to 25 u, melted the middle of the stack at 5000 K, held it at 3200 K for 4.5 ps, cooled it to 1400 K in 9 ps and then to 100 K, and relaxed it. r²SCAN in VASP at 420 eV (PAW, Γ point, dipole correction) then relaxed it for up to 12 steps, towards 0.12 eV/Å. Atoms tagged 0 stayed where the potentials put them, and those tagged 2 moved as one body. A threshold shift is the vacuum step of a blank, which is the same stack with a layer of HfO₂, less this stack's. The learned potential is poor for open 4f shells, so it melted Y in place of Eu, and only the DFT relaxation tells the two apart. There Eu is trivalent, with its 4f electrons held in the core, so their levels are left out of the gap. Our DFT code has no PAW file of Eu, Gd or Yb with 4f in the core, so VASP calculated these cells. The undoped ones are our DFT code's.", "check_against_measurements": "This method missed its check: for six elements, differences between mean shifts were 0.32 V off, where 0.25 was allowed and predicting no change gives 0.44. That supports a large change's direction, and not its size. The other quantities are unchecked. No measured shift was compared for Ac. No measured shift was compared for Eu.", "limits": "There is no silicon channel, gate metal or fixed charge, and the layer was put at the interface by hand. The potentials have no explicit long-range electrostatics. PET-MAD's energies favour large dipoles more than r²SCAN's do, so it probably exaggerates differences between layers. The slab's free faces can set its gap. The melt's height is fixed by an assumed volume for each oxide, which the added thickness mostly repeats.", "note": "This is one small glass. Its step scatters from glass to glass by 0.6 to 1.2 V, depending on the layer, so only the mean of many is a prediction. A state's shares are of its weight inside VASP's PAW spheres, and another division would give other shares.", "zero_of_the_shifts": "The blank only adds HfO₂ to HfO₂, which should shift nothing, yet its vacuum step lies 0.26 ± 0.05 V from that of the stack with no layer, for an unknown cause. So the zero of these shifts is unsure by about that much, and those from the blank were mostly more negative than the measured ones.", "threshold_shift_of_all_cells_V": {"mean": -0.591, "standard_error": 0.068, "cells": 127, "mean_from_the_stack_with_no_layer": -0.326}, "r2SCAN": {"vacuum_step_hafnia_less_silica_eV": -1.201, "slab_gap_eV": 4.075, "highest_filled_state_shares": {"O": 0.89, "Si": 0.0, "Hf": 0.03, "Ac": 0.05, "Eu": 0.03}, "lowest_empty_state_shares": {"O": 0.14, "Si": 0.0, "Hf": 0.86, "Ac": 0.0, "Eu": 0.0}, "threshold_shift_V": -0.494, "largest_force_left_eV_per_angstrom": 2.283, "dopants": {"Ac": {"effective_coordination_number": 5.42, "oxygen_bond_angstrom": 2.506, "share_of_its_oxygens_on_Si": 0.38, "share_of_its_oxygens_on_Hf": 0.65}, "Eu": {"effective_coordination_number": 5.94, "oxygen_bond_angstrom": 2.285, "share_of_its_oxygens_on_Si": 0.17, "share_of_its_oxygens_on_Hf": 0.92}}, "Si_O_Si_bridges": 40, "oxygens_on_one_Si": 16, "O_O_bonds": 0}, "structure_from_the_learned_potentials": {"cell_angstrom": [10.5, 10.5, 30.0], "elements": "O O O O O Si Si O O O O O O O Si O O Si O O O Si Si Si Si O O Si O O O Si O Si O O O O O O O Si O O O Si O Si O O Si Si O O Si O Si O O Si Si O O O Si O Si O O Si O Si O O O O Hf Hf O Hf Hf O O O O O O O O Hf O O Hf Hf O Hf O Hf Hf O O O Hf O Hf Hf O Hf O Hf O O O O Hf O Hf Hf O Hf O Hf O Hf O O O O O O O O O O O O O O O Hf Hf Hf O O O O O Ac O Ac O O Ac O O O O O Eu Ac O Ac Eu Ac", "tags": "00010000110000011110000101110100111110010010011010111110110100111001111021121221221111122221212221111121122211212212122211121112221211222121211211111111111111111111", "positions_angstrom": [[8.595, 2.858, 5.416], [7.49, 2.323, 7.727], [4.572, 2.184, 8.011], [3.12, 9.868, 13.542], [8.938, 7.068, 8.668], [7.246, 3.088, 6.318], [4.482, 1.883, 6.422], [7.182, 4.684, 6.6], [7.685, 3.257, 12.318], [4.783, 0.396, 9.809], [0.291, 10.341, 8.081], [3.583, 8.041, 5.965], [9.866, 8.601, 6.375], [5.073, 6.066, 6.529], [10.054, 2.414, 6.019], [1.38, 3.619, 11.647], [4.065, 4.496, 12.893], [4.732, 2.025, 9.612], [3.276, 2.343, 10.312], [5.875, 2.416, 5.738], [7.478, 7.368, 6.566], [3.532, 6.531, 6.569], [8.811, 2.454, 8.649], [5.616, 7.89, 11.264], [6.568, 6.095, 7.103], [8.602, 3.564, 9.765], [2.612, 9.484, 10.698], [3.8, 5.43, 11.588], [2.935, 6.519, 8.089], [3.533, 4.957, 10.075], [10.207, 0.818, 5.681], [3.209, 9.513, 6.552], [3.124, 1.914, 12.866], [9.492, 9.505, 14.398], [1.02, 1.18, 11.573], [2.273, 6.025, 12.083], [8.988, 1.129, 9.564], [2.65, 5.409, 5.755], [6.499, 6.269, 8.724], [5.962, 2.956, 10.242], [4.184, 0.282, 6.177], [2.167, 3.931, 6.296], [1.007, 5.593, 9.888], [8.343, 9.506, 8.194], [10.048, 2.59, 7.629], [7.685, 6.629, 9.759], [4.093, 1.248, 15.21], [9.527, 10.202, 9.091], [7.5, 5.392, 10.824], [0.786, 3.398, 5.592], [4.179, 8.669, 13.922], [2.256, 2.252, 11.548], [10.015, 9.389, 10.398], [4.803, 8.38, 9.984], [0.899, 5.197, 11.479], [2.064, 4.099, 7.93], [3.804, 9.59, 9.617], [5.318, 8.656, 12.698], [1.741, 9.798, 5.957], [7.361, 3.742, 10.831], [8.673, 8.107, 7.399], [3.147, 9.31, 8.154], [10.077, 5.355, 12.296], [0.729, 6.954, 16.669], [9.996, 7.974, 17.021], [3.262, 2.797, 5.891], [2.335, 5.307, 9.001], [7.183, 7.83, 10.803], [9.017, 0.545, 14.236], [2.971, 0.912, 14.135], [10.085, 9.332, 15.995], [0.245, 10.005, 6.491], [4.206, 2.843, 24.517], [5.191, 9.784, 20.766], [3.091, 5.191, 16.168], [1.765, 2.842, 24.577], [1.381, 9.872, 19.205], [2.914, 4.592, 24.152], [9.414, 8.092, 22.563], [4.413, 1.26, 20.365], [0.326, 6.341, 23.053], [9.455, 9.847, 24.513], [3.641, 3.104, 19.362], [2.674, 8.453, 19.443], [6.438, 2.512, 15.985], [5.647, 6.361, 20.948], [3.454, 6.042, 19.664], [9.454, 2.846, 24.516], [7.013, 2.844, 24.57], [2.913, 1.092, 24.151], [6.694, 1.094, 22.752], [10.181, 6.433, 20.82], [8.16, 4.593, 24.144], [2.823, 5.348, 14.203], [1.764, 9.84, 24.576], [0.327, 2.844, 23.047], [9.417, 1.1, 22.559], [0.937, 9.733, 11.663], [4.771, 4.638, 20.206], [7.372, 10.269, 17.257], [5.739, 4.732, 18.462], [9.021, 4.717, 15.427], [2.913, 8.091, 24.153], [9.86, 2.404, 16.198], [6.57, 9.768, 18.935], [5.576, 6.344, 23.043], [6.69, 4.594, 22.753], [8.161, 8.093, 24.145], [4.905, 8.956, 15.322], [9.336, 1.199, 20.465], [4.166, 1.094, 22.565], [0.025, 1.047, 18.733], [7.014, 6.344, 24.569], [4.207, 9.846, 24.523], [0.724, 0.995, 16.501], [4.165, 8.098, 22.566], [4.282, 7.788, 20.398], [8.163, 1.094, 24.143], [1.442, 1.093, 22.761], [0.329, 9.841, 23.046], [0.09, 9.801, 20.89], [9.459, 4.572, 20.295], [8.315, 2.768, 19.906], [5.576, 2.844, 23.044], [6.161, 6.214, 16.234], [0.129, 4.298, 18.675], [1.92, 9.979, 17.289], [1.44, 4.594, 22.766], [1.766, 6.341, 24.584], [4.209, 6.344, 24.52], [0.163, 2.86, 20.968], [7.014, 9.844, 24.571], [5.516, 2.829, 20.991], [7.6, 7.92, 19.444], [9.411, 4.6, 22.561], [4.162, 4.598, 22.563], [9.455, 6.343, 24.524], [8.048, 10.218, 20.261], [1.442, 8.088, 22.764], [9.27, 8.208, 20.422], [5.575, 9.845, 23.047], [6.872, 6.52, 18.068], [8.202, 5.304, 18.956], [6.692, 8.095, 22.754], [5.341, 0.926, 18.651], [1.204, 4.334, 14.42], [5.294, 8.036, 18.533], [3.276, 7.628, 17.009], [3.325, 7.317, 14.232], [6.595, 0.281, 15.144], [2.486, 0.815, 20.036], [8.171, 8.59, 14.305], [9.73, 2.996, 13.553], [10.24, 8.527, 18.577], [1.436, 1.044, 14.651], [5.057, 6.417, 11.642], [8.549, 7.25, 16.881], [1.866, 2.536, 17.099], [1.552, 2.752, 19.282], [8.014, 3.183, 17.468], [0.163, 9.073, 13.363], [7.629, 6.306, 14.472], [0.538, 4.643, 16.485], [4.319, 3.044, 16.902]]}, "structure_after_r2SCAN": {"cell_angstrom": [10.5, 10.5, 30.0], "elements": "O O O O O Si Si O O O O O O O Si O O Si O O O Si Si Si Si O O Si O O O Si O Si O O O O O O O Si O O O Si O Si O O Si Si O O Si O Si O O Si Si O O O Si O Si O O Si O Si O O O O Hf Hf O Hf Hf O O O O O O O O Hf O O Hf Hf O Hf O Hf Hf O O O Hf O Hf Hf O Hf O Hf O O O O Hf O Hf Hf O Hf O Hf O Hf O O O O O O O O O O O O O O O Hf Hf Hf O O O O O Ac O Ac O O Ac O O O O O Eu Ac O Ac Eu Ac", "tags": "00010000110000011110000101110100111110010010011010111110110100111001111021121221221111122221212221111121122211212212122211121112221211222121211211111111111111111111", "positions_angstrom": [[8.595, 2.858, 5.416], [7.49, 2.323, 7.727], [4.572, 2.184, 8.011], [3.51, 10.421, 13.091], [8.938, 7.068, 8.668], [7.246, 3.088, 6.318], [4.482, 1.883, 6.422], [7.182, 4.684, 6.6], [7.869, 3.217, 12.29], [4.513, 0.595, 9.976], [0.291, 10.341, 8.081], [3.583, 8.041, 5.965], [9.866, 8.601, 6.375], [5.073, 6.066, 6.529], [10.054, 2.414, 6.019], [1.277, 3.834, 11.663], [4.067, 5.143, 13.027], [4.647, 2.181, 9.617], [3.143, 2.703, 10.01], [5.875, 2.416, 5.738], [7.478, 7.368, 6.566], [3.532, 6.531, 6.569], [8.811, 2.454, 8.649], [5.81, 8.176, 10.998], [6.568, 6.095, 7.103], [8.559, 3.627, 9.687], [2.804, 9.145, 10.656], [3.752, 5.836, 11.6], [2.935, 6.519, 8.089], [3.484, 5.128, 10.165], [10.207, 0.818, 5.681], [3.209, 9.513, 6.552], [3.406, 2.462, 12.497], [10.147, 9.658, 14.296], [1.294, 1.289, 11.366], [2.177, 6.36, 11.998], [8.972, 1.131, 9.558], [2.65, 5.409, 5.755], [6.499, 6.269, 8.724], [5.94, 3.003, 10.274], [4.184, 0.282, 6.177], [2.167, 3.931, 6.296], [0.963, 5.645, 9.819], [8.343, 9.506, 8.194], [10.048, 2.59, 7.629], [7.724, 6.585, 9.739], [4.72, 1.696, 14.646], [9.527, 10.202, 9.091], [7.486, 5.403, 10.868], [0.786, 3.398, 5.592], [4.493, 9.2, 13.493], [2.283, 2.569, 11.355], [10.124, 9.45, 10.391], [5.234, 8.744, 9.622], [0.877, 5.44, 11.45], [2.064, 4.099, 7.93], [3.888, 9.643, 9.56], [5.651, 9.128, 12.309], [1.741, 9.798, 5.957], [7.386, 3.727, 10.858], [8.673, 8.107, 7.399], [3.147, 9.31, 8.154], [10.061, 5.715, 12.277], [1.91, 7.267, 15.926], [11.216, 8.183, 16.61], [3.262, 2.797, 5.891], [2.335, 5.307, 9.001], [7.38, 7.854, 10.729], [9.703, 0.697, 14.084], [3.434, 1.433, 13.743], [10.919, 9.596, 15.786], [0.245, 10.005, 6.491], [5.537, 2.978, 24.166], [6.47, 9.886, 20.473], [4.042, 5.712, 15.767], [3.095, 2.977, 24.227], [2.674, 10.042, 18.788], [4.244, 4.727, 23.801], [10.745, 8.226, 22.213], [5.737, 1.386, 20.037], [1.656, 6.476, 22.703], [10.785, 9.982, 24.163], [5.059, 3.212, 18.876], [4.01, 8.634, 18.957], [7.205, 2.509, 15.657], [6.931, 6.485, 20.61], [4.527, 6.116, 19.762], [10.785, 2.981, 24.165], [8.343, 2.979, 24.22], [4.243, 1.226, 23.8], [8.024, 1.229, 22.402], [11.362, 6.563, 20.501], [9.49, 4.728, 23.794], [2.78, 6.123, 14.28], [3.095, 9.975, 24.226], [1.658, 2.978, 22.697], [10.747, 1.235, 22.209], [1.193, 9.853, 11.49], [5.983, 4.785, 19.89], [8.15, 10.12, 16.829], [6.894, 5.015, 18.104], [9.114, 4.828, 15.216], [4.244, 8.225, 23.803], [10.569, 2.676, 16.324], [7.821, 9.732, 18.654], [6.906, 6.479, 22.693], [8.02, 4.729, 22.403], [9.491, 8.228, 23.795], [5.358, 9.407, 14.842], [10.648, 1.317, 20.168], [5.497, 1.229, 22.215], [1.283, 1.218, 18.492], [8.344, 6.479, 24.218], [5.537, 9.981, 24.172], [1.59, 1.367, 16.339], [5.495, 8.233, 22.216], [5.457, 7.866, 20.107], [9.494, 1.229, 23.792], [2.772, 1.228, 22.411], [1.659, 9.976, 22.696], [1.435, 9.921, 20.542], [10.68, 4.688, 19.952], [9.572, 2.882, 19.8], [6.906, 2.978, 22.694], [7.026, 6.83, 15.956], [1.601, 4.741, 18.62], [2.908, 10.318, 16.878], [2.77, 4.729, 22.415], [3.097, 6.476, 24.233], [5.54, 6.479, 24.169], [1.45, 2.978, 20.656], [8.345, 9.979, 24.221], [6.774, 3.016, 20.667], [8.971, 7.912, 19.021], [10.742, 4.734, 22.21], [5.493, 4.733, 22.213], [10.785, 6.478, 24.174], [9.431, 10.277, 19.802], [2.772, 8.223, 22.414], [10.598, 8.337, 20.027], [6.906, 9.98, 22.697], [8.123, 6.611, 17.619], [9.508, 5.164, 18.348], [8.022, 8.23, 22.404], [6.947, 1.074, 18.571], [1.368, 4.806, 14.533], [6.567, 8.047, 18.363], [4.691, 7.91, 16.578], [3.627, 7.902, 13.803], [7.211, 0.428, 14.67], [3.857, 0.935, 19.597], [8.809, 8.769, 14.182], [10.078, 3.11, 13.706], [11.572, 8.602, 18.192], [1.948, 1.528, 14.389], [4.95, 6.869, 11.357], [9.944, 7.134, 16.581], [2.849, 2.811, 16.746], [2.889, 3.005, 18.931], [8.417, 2.866, 17.574], [0.725, 9.109, 13.206], [8.227, 6.486, 13.807], [0.477, 5.158, 16.547], [5.108, 3.588, 16.119]]}, "run_times": ["melt and quench of 2 cells with the learned potential PET-MAD, 64 runs (164 atoms): 3,180 to 7,196 s each on 4 vCPUs (AMD EPYC).", "r²SCAN relaxation in VASP, 128 runs (164 atoms): 1,221 to 12,076 s each on 16 vCPUs (AMD EPYC, Intel Xeon).", "HSE06 single point in VASP, 4 runs (164 atoms): 1,514 to 2,201 s each on 16 vCPUs (AMD EPYC)."]}